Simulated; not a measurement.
{"series": "Hf0.5Zr0.5O2 with n Gd on cation sites and n F on anion sites, in a cell of 32 formula units, stress-free", "what_changes": "the number n", "about": "These values are gathered from the members' own records, and the series may have further members that aren't given here. A pair of members is compared in the methods that have both. The methods disagree on it if two put it in opposite orders, each by more than any stated margin, and it's otherwise too close to tell if one is within that margin. Signs are counted likewise. A percentage is null where the mean size is within the margin. Agreement between methods doesn't show that they're right.", "quantities": [{"quantity": "the monoclinic (P2₁/c) phase's energy over the polar phase's, in meV per formula unit", "methods_and_checks": ["DFT, from structures that the learned potential PET-MAD proposed. Each semilocal functional has its own relaxations, and any other method is a single point on those of r²SCAN+rVV10. The nearest checks against measurements follow, for r²SCAN+rVV10. The tetragonal phase's energy over the monoclinic's at 0 K, against the heats of that change in hot HfO2 and ZrO2: 28% too high on 2 values (mark 30%); the change is 98% off. This missed our marks. Whether the dopants with which one lab found a high remanent polarisation (Y, La, Sr, Ba, Nd, Sm and Er) favour polar over monoclinic HfO2, at 6.25%, more than those with a low one (Al, Ga, In, Mg, Co and Ni): 42 of 42 pairs go the right way. This met our marks. The order within either group wasn't tested. Which way HfO2's phases move with more Y, Sr, Ba, Mg or Ce, against experiment: 5 of 6 go the right way. This met our marks. The wrong one is Mg's."], "members": [{"member": "n = 0 (Hf16Zr16O64)", "r²SCAN+rVV10": -38.9, "r²SCAN": -55.7, "PBEsol": -56.4, "LDA": -44.2, "HSE06": -65.6}, {"member": "n = 1 (Zr16Hf15GdO63F)", "r²SCAN+rVV10": -34.7, "r²SCAN": -51.4, "PBEsol": -52.4, "LDA": -39.9, "HSE06": -61.5}, {"member": "n = 2 (Hf15Zr15Gd2O62F2)", "r²SCAN+rVV10": -28.6, "PBEsol": -46.8, "LDA": -33.7, "HSE06": -57.1}, {"member": "n = 4 (Hf14Zr14Gd4O60F4)", "r²SCAN+rVV10": -26.5, "r²SCAN": -43.5, "PBEsol": -45.0, "LDA": -31.7, "HSE06": -55.6}]}, {"quantity": "the tetragonal (P4₂/nmc) phase's energy over the polar phase's, in meV per formula unit", "methods_and_checks": ["DFT, from structures that the learned potential PET-MAD proposed. Each semilocal functional has its own relaxations, and any other method is a single point on those of r²SCAN+rVV10. The nearest checks against measurements follow, for r²SCAN+rVV10. The tetragonal phase's energy over the monoclinic's at 0 K, against the heats of that change in hot HfO2 and ZrO2: 28% too high on 2 values (mark 30%); the change is 98% off. This missed our marks. Whether the dopants with which one lab found a high remanent polarisation (Y, La, Sr, Ba, Nd, Sm and Er) favour polar over monoclinic HfO2, at 6.25%, more than those with a low one (Al, Ga, In, Mg, Co and Ni): 42 of 42 pairs go the right way. This met our marks. The order within either group wasn't tested. Which way HfO2's phases move with more Y, Sr, Ba, Mg or Ce, against experiment: 5 of 6 go the right way. This met our marks. The wrong one is Mg's."], "members": [{"member": "n = 0 (Hf16Zr16O64)", "r²SCAN+rVV10": 53.9, "r²SCAN": 56.4, "PBEsol": 50.5, "LDA": 39.2, "HSE06": 54.2}, {"member": "n = 1 (Zr16Hf15GdO63F)", "r²SCAN+rVV10": 51.8, "r²SCAN": 54.2, "PBEsol": 48.7, "LDA": 37.0, "HSE06": 52.7}, {"member": "n = 2 (Hf15Zr15Gd2O62F2)", "note": "Its own record lists a doubt. Of the Hf and Zr that could have eight bonds in the tetragonal cell, fewer keep them in r²SCAN (50%) than in r²SCAN+rVV10 (87%). So that cell has distorted there, and part of the difference between the functionals is one of structure.", "r²SCAN+rVV10": 45.1, "PBEsol": 41.8, "LDA": 30.7, "HSE06": 45.5}, {"member": "n = 4 (Hf14Zr14Gd4O60F4)", "r²SCAN+rVV10": 29.5, "r²SCAN": 33.6, "PBEsol": 27.1, "LDA": 13.3, "HSE06": 31.8}]}, {"quantity": "the polar phase's gap, in eV", "methods_and_checks": ["DFT, from structures that the learned potential PET-MAD proposed. Each semilocal functional has its own relaxations, and any other method is a single point on those of r²SCAN+rVV10. The gap counts a defect's level. The nearest checks against measurements follow. The HSE06 gap, against a film of Hf0.5Zr0.5O2: 6% too high on 1 value (mark 10%). This met our marks."], "members": [{"member": "n = 0 (Hf16Zr16O64)", "r²SCAN+rVV10": 4.58, "r²SCAN": 4.58, "PBEsol": 4.03, "LDA": 4.05, "HSE06": 5.72}, {"member": "n = 1 (Zr16Hf15GdO63F)", "r²SCAN+rVV10": 4.57, "r²SCAN": 4.56, "PBEsol": 4.02, "LDA": 4.04, "HSE06": 5.7}, {"member": "n = 2 (Hf15Zr15Gd2O62F2)", "r²SCAN+rVV10": 4.57, "r²SCAN": 4.57, "PBEsol": 4.03, "LDA": 4.05, "HSE06": 5.71}, {"member": "n = 4 (Hf14Zr14Gd4O60F4)", "r²SCAN+rVV10": 4.55, "r²SCAN": 4.55, "PBEsol": 4.02, "LDA": 4.03, "HSE06": 5.69}], "agreement": {"margin": 0.03, "all methods": {"on_each_member's_sign": {"agree": 4, "disagree": 0}, "on_each_pair's_order": {"agree": 0, "disagree": 0, "too_close_to_tell": 6}}, "r²SCAN against r²SCAN+rVV10": {"on_each_member's_sign": {"agree": 4, "disagree": 0}, "on_each_pair's_order": {"agree": 0, "disagree": 0, "too_close_to_tell": 6}, "mean_difference": -0.0025, "mean_absolute_difference_as_percent_of_the_mean_size": 0.1, "mean_absolute_difference_in_changes_between_members_as_percent_of_their_mean_size": null}, "PBEsol against r²SCAN+rVV10": {"on_each_member's_sign": {"agree": 4, "disagree": 0}, "on_each_pair's_order": {"agree": 0, "disagree": 0, "too_close_to_tell": 6}, "mean_difference": -0.543, "mean_absolute_difference_as_percent_of_the_mean_size": 11.9, "mean_absolute_difference_in_changes_between_members_as_percent_of_their_mean_size": null}, "LDA against r²SCAN+rVV10": {"on_each_member's_sign": {"agree": 4, "disagree": 0}, "on_each_pair's_order": {"agree": 0, "disagree": 0, "too_close_to_tell": 6}, "mean_difference": -0.525, "mean_absolute_difference_as_percent_of_the_mean_size": 11.5, "mean_absolute_difference_in_changes_between_members_as_percent_of_their_mean_size": null}, "HSE06 against r²SCAN+rVV10": {"on_each_member's_sign": {"agree": 4, "disagree": 0}, "on_each_pair's_order": {"agree": 0, "disagree": 0, "too_close_to_tell": 6}, "mean_difference": 1.14, "mean_absolute_difference_as_percent_of_the_mean_size": 24.9, "mean_absolute_difference_in_changes_between_members_as_percent_of_their_mean_size": null}}}, {"quantity": "the barrier to uniform reversal by the tetragonal structure, in meV per formula unit", "methods_and_checks": ["DFT, from structures that the learned potential PET-MAD proposed. Each semilocal functional has its own relaxations, and any other method is a single point on those of r²SCAN+rVV10. A barrier is its top over the starting state, so it leaves out the larger climb from any lower structure on the way. Barriers have no measured values. The nearest checks against measurements follow, for r²SCAN+rVV10. The steepest slope of a uniform reversal's energy against its polarisation, on the route where it's least, against the coercive fields along c of (111) HfO2 films with Ce, Y or Zr: 7.7 times as large on 5 values (mark 50%). This missed our marks. Films switch by nuclei and moving walls."], "members": [{"member": "n = 0 (Hf16Zr16O64)", "r²SCAN+rVV10": 62.2, "r²SCAN": 61.1, "PBEsol": 59.2, "LDA": 56.9, "HSE06": 59.4}, {"member": "n = 1 (Zr16Hf15GdO63F)", "r²SCAN+rVV10": 59.3, "r²SCAN": 57.9, "PBEsol": 56.3, "LDA": 54.0, "HSE06": 56.5}, {"member": "n = 2 (Hf15Zr15Gd2O62F2)", "r²SCAN+rVV10": 59.6, "r²SCAN": 57.2, "PBEsol": 56.3, "LDA": 54.6, "HSE06": 56.7}, {"member": "n = 4 (Hf14Zr14Gd4O60F4)", "r²SCAN+rVV10": 57.0, "r²SCAN": 54.7, "PBEsol": 53.5, "LDA": 50.9, "HSE06": 52.1}], "agreement": {"margin": 2.0, "all methods": {"on_each_member's_sign": {"agree": 4, "disagree": 0}, "on_each_pair's_order": {"agree": 5, "disagree": 0, "too_close_to_tell": 1}}, "r²SCAN against r²SCAN+rVV10": {"on_each_member's_sign": {"agree": 4, "disagree": 0}, "on_each_pair's_order": {"agree": 5, "disagree": 0, "too_close_to_tell": 1}, "mean_difference": -1.8, "mean_absolute_difference_as_percent_of_the_mean_size": 3.0, "mean_absolute_difference_in_changes_between_members_as_percent_of_their_mean_size": 30.2}, "PBEsol against r²SCAN+rVV10": {"on_each_member's_sign": {"agree": 4, "disagree": 0}, "on_each_pair's_order": {"agree": 5, "disagree": 0, "too_close_to_tell": 1}, "mean_difference": -3.2, "mean_absolute_difference_as_percent_of_the_mean_size": 5.4, "mean_absolute_difference_in_changes_between_members_as_percent_of_their_mean_size": 11.3}, "LDA against r²SCAN+rVV10": {"on_each_member's_sign": {"agree": 4, "disagree": 0}, "on_each_pair's_order": {"agree": 5, "disagree": 0, "too_close_to_tell": 1}, "mean_difference": -5.43, "mean_absolute_difference_as_percent_of_the_mean_size": 9.1, "mean_absolute_difference_in_changes_between_members_as_percent_of_their_mean_size": 20.8}, "HSE06 against r²SCAN+rVV10": {"on_each_member's_sign": {"agree": 4, "disagree": 0}, "on_each_pair's_order": {"agree": 5, "disagree": 0, "too_close_to_tell": 1}, "mean_difference": -3.35, "mean_absolute_difference_as_percent_of_the_mean_size": 5.6, "mean_absolute_difference_in_changes_between_members_as_percent_of_their_mean_size": 40.3}}}, {"quantity": "the barrier to uniform reversal across the cation planes, in meV per formula unit", "methods_and_checks": ["DFT, from structures that the learned potential PET-MAD proposed. Each semilocal functional has its own relaxations, and any other method is a single point on those of r²SCAN+rVV10. A barrier is its top over the starting state, so it leaves out the larger climb from any lower structure on the way. Barriers have no measured values. The nearest checks against measurements follow, for r²SCAN+rVV10. The steepest slope of a uniform reversal's energy against its polarisation, on the route where it's least, against the coercive fields along c of (111) HfO2 films with Ce, Y or Zr: 7.7 times as large on 5 values (mark 50%). This missed our marks. Films switch by nuclei and moving walls."], "members": [{"member": "n = 0 (Hf16Zr16O64)", "r²SCAN+rVV10": 148.2, "r²SCAN": 161.8, "PBEsol": 152.4, "LDA": 148.3, "HSE06": 181.5}, {"member": "n = 1 (Zr16Hf15GdO63F)", "r²SCAN+rVV10": 143.3, "r²SCAN": 156.0, "PBEsol": 147.9, "LDA": 144.8, "HSE06": 175.7}, {"member": "n = 2 (Hf15Zr15Gd2O62F2)", "r²SCAN+rVV10": 138.7, "r²SCAN": 150.5, "PBEsol": 143.2, "LDA": 138.4, "HSE06": 169.7}, {"member": "n = 4 (Hf14Zr14Gd4O60F4)", "r²SCAN+rVV10": 135.9, "r²SCAN": 145.9, "PBEsol": 140.8, "LDA": 140.9, "HSE06": 164.4}], "agreement": {"margin": 2.0, "all methods": {"on_each_member's_sign": {"agree": 4, "disagree": 0}, "on_each_pair's_order": {"agree": 5, "disagree": 1}}, "r²SCAN against r²SCAN+rVV10": {"on_each_member's_sign": {"agree": 4, "disagree": 0}, "on_each_pair's_order": {"agree": 6, "disagree": 0}, "mean_difference": 12.0, "mean_absolute_difference_as_percent_of_the_mean_size": 8.5, "mean_absolute_difference_in_changes_between_members_as_percent_of_their_mean_size": 28.2}, "PBEsol against r²SCAN+rVV10": {"on_each_member's_sign": {"agree": 4, "disagree": 0}, "on_each_pair's_order": {"agree": 6, "disagree": 0}, "mean_difference": 4.55, "mean_absolute_difference_as_percent_of_the_mean_size": 3.2, "mean_absolute_difference_in_changes_between_members_as_percent_of_their_mean_size": 5.3}, "LDA against r²SCAN+rVV10": {"on_each_member's_sign": {"agree": 4, "disagree": 0}, "on_each_pair's_order": {"agree": 5, "disagree": 1}, "mean_difference": 1.58, "mean_absolute_difference_as_percent_of_the_mean_size": 1.2, "mean_absolute_difference_in_changes_between_members_as_percent_of_their_mean_size": 41.7}, "HSE06 against r²SCAN+rVV10": {"on_each_member's_sign": {"agree": 4, "disagree": 0}, "on_each_pair's_order": {"agree": 6, "disagree": 0}, "mean_difference": 31.3, "mean_absolute_difference_as_percent_of_the_mean_size": 22.1, "mean_absolute_difference_in_changes_between_members_as_percent_of_their_mean_size": 38.1}}}, {"quantity": "the barrier on the lowest free path found, in meV per formula unit", "methods_and_checks": ["DFT, from structures that the learned potential PET-MAD proposed. Each semilocal functional has its own relaxations, and any other method is a single point on those of r²SCAN+rVV10. A barrier is its top over the starting state, so it leaves out the larger climb from any lower structure on the way. On a free path the rows of atoms needn't reverse in step, so its barrier depends on the cell's size. The main method is r²SCAN+rVV10. The other methods have only the saddle that is highest in the main one. Barriers have no measured values. The nearest checks against measurements follow, for r²SCAN+rVV10. The steepest slope of a uniform reversal's energy against its polarisation, on the route where it's least, against the coercive fields along c of (111) HfO2 films with Ce, Y or Zr: 7.7 times as large on 5 values (mark 50%). This missed our marks. Films switch by nuclei and moving walls."], "members": [{"member": "n = 0 (Hf16Zr16O64)", "r²SCAN+rVV10": 56.8, "r²SCAN": 61.4, "PBEsol": 56.3, "LDA": 55.9}, {"member": "n = 1 (Zr16Hf15GdO63F)", "r²SCAN+rVV10": 54.7, "r²SCAN": 59.0, "PBEsol": 54.1, "LDA": 54.0}, {"member": "n = 2 (Hf15Zr15Gd2O62F2)", "r²SCAN+rVV10": 46.2, "r²SCAN": 51.0, "PBEsol": 47.0, "LDA": 46.0, "HSE06": 57.4}, {"member": "n = 4 (Hf14Zr14Gd4O60F4)", "note": "Its own record lists a doubt. ", "r²SCAN": 44.0, "PBEsol": 42.6, "LDA": 39.9, "HSE06": 41.1}]}, {"quantity": "the polarisation that reverses by the tetragonal structure, in μC/cm²", "methods_and_checks": ["DFT, from structures that the learned potential PET-MAD proposed. Each semilocal functional has its own relaxations, and any other method is a single point on those of r²SCAN+rVV10. The nearest checks against measurements follow, for r²SCAN+rVV10. The polarisation by the tetragonal route, against spontaneous ones inferred from Y-doped HfO2 films: 12% off on 3 values (mark 20%). This met our marks. That polarisation, against √3 times the remanent one of (111) HfO2 films with Ce, Y or Zr: 2.1 times as large on 5 values (mark 20%); the changes are 46% off; 2 of 2 go the right way. This missed our marks. A remanent value counts only the part of a film that is polar and switches."], "members": [{"member": "n = 0 (Hf16Zr16O64)", "r²SCAN+rVV10": 53.8, "r²SCAN": 52.0, "PBEsol": 54.5, "LDA": 56.7}, {"member": "n = 1 (Zr16Hf15GdO63F)", "r²SCAN+rVV10": 52.1, "r²SCAN": 50.1, "PBEsol": 52.5, "LDA": 54.6}, {"member": "n = 2 (Hf15Zr15Gd2O62F2)", "r²SCAN+rVV10": 50.2, "r²SCAN": 48.2, "PBEsol": 50.5, "LDA": 52.5}, {"member": "n = 4 (Hf14Zr14Gd4O60F4)", "r²SCAN+rVV10": 47.0, "r²SCAN": 45.3, "PBEsol": 47.3, "LDA": 49.1}], "agreement": {"margin": 0.3, "all methods": {"on_each_member's_sign": {"agree": 4, "disagree": 0}, "on_each_pair's_order": {"agree": 6, "disagree": 0}}, "r²SCAN against r²SCAN+rVV10": {"on_each_member's_sign": {"agree": 4, "disagree": 0}, "on_each_pair's_order": {"agree": 6, "disagree": 0}, "mean_difference": -1.88, "mean_absolute_difference_as_percent_of_the_mean_size": 3.7, "mean_absolute_difference_in_changes_between_members_as_percent_of_their_mean_size": 4.9}, "PBEsol against r²SCAN+rVV10": {"on_each_member's_sign": {"agree": 4, "disagree": 0}, "on_each_pair's_order": {"agree": 6, "disagree": 0}, "mean_difference": 0.425, "mean_absolute_difference_as_percent_of_the_mean_size": 0.8, "mean_absolute_difference_in_changes_between_members_as_percent_of_their_mean_size": 5.8}, "LDA against r²SCAN+rVV10": {"on_each_member's_sign": {"agree": 4, "disagree": 0}, "on_each_pair's_order": {"agree": 6, "disagree": 0}, "mean_difference": 2.45, "mean_absolute_difference_as_percent_of_the_mean_size": 4.8, "mean_absolute_difference_in_changes_between_members_as_percent_of_their_mean_size": 11.7}}}, {"quantity": "the polarisation that reverses across the cation planes, in μC/cm²", "methods_and_checks": ["DFT, from structures that the learned potential PET-MAD proposed. Each semilocal functional has its own relaxations, and any other method is a single point on those of r²SCAN+rVV10. The nearest checks against measurements follow, for r²SCAN+rVV10. The polarisation by the tetragonal route, against spontaneous ones inferred from Y-doped HfO2 films: 12% off on 3 values (mark 20%). This met our marks. That polarisation, against √3 times the remanent one of (111) HfO2 films with Ce, Y or Zr: 2.1 times as large on 5 values (mark 20%); the changes are 46% off; 2 of 2 go the right way. This missed our marks. A remanent value counts only the part of a film that is polar and switches."], "members": [{"member": "n = 0 (Hf16Zr16O64)", "r²SCAN+rVV10": 67.3, "r²SCAN": 68.5, "PBEsol": 67.0, "LDA": 66.7}, {"member": "n = 1 (Zr16Hf15GdO63F)", "r²SCAN+rVV10": 66.0, "r²SCAN": 67.5, "PBEsol": 66.0, "LDA": 65.8}, {"member": "n = 2 (Hf15Zr15Gd2O62F2)", "r²SCAN+rVV10": 64.9, "r²SCAN": 66.3, "PBEsol": 64.9, "LDA": 64.8}, {"member": "n = 4 (Hf14Zr14Gd4O60F4)", "r²SCAN+rVV10": 64.0, "r²SCAN": 65.1, "PBEsol": 64.1, "LDA": 64.2}], "agreement": {"margin": 0.3, "all methods": {"on_each_member's_sign": {"agree": 4, "disagree": 0}, "on_each_pair's_order": {"agree": 6, "disagree": 0}}, "r²SCAN against r²SCAN+rVV10": {"on_each_member's_sign": {"agree": 4, "disagree": 0}, "on_each_pair's_order": {"agree": 6, "disagree": 0}, "mean_difference": 1.3, "mean_absolute_difference_as_percent_of_the_mean_size": 2.0, "mean_absolute_difference_in_changes_between_members_as_percent_of_their_mean_size": 12.7}, "PBEsol against r²SCAN+rVV10": {"on_each_member's_sign": {"agree": 4, "disagree": 0}, "on_each_pair's_order": {"agree": 6, "disagree": 0}, "mean_difference": -0.05, "mean_absolute_difference_as_percent_of_the_mean_size": 0.2, "mean_absolute_difference_in_changes_between_members_as_percent_of_their_mean_size": 10.9}, "LDA against r²SCAN+rVV10": {"on_each_member's_sign": {"agree": 4, "disagree": 0}, "on_each_pair's_order": {"agree": 6, "disagree": 0}, "mean_difference": -0.175, "mean_absolute_difference_as_percent_of_the_mean_size": 0.4, "mean_absolute_difference_in_changes_between_members_as_percent_of_their_mean_size": 22.7}}}]}